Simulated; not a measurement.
{"formula": "KMgF3", "space_group": "Pm-3m", "property": "the elastic constants, and the bulk, shear and Young's moduli", "method": {"name": "small strains, starting from the crystal as relaxed in PBE", "program": "our DFT code", "run_in": "PBE", "as_run": ["Our DFT code strained the relaxed crystal, in PBE."], "in_general": "The cell is strained slightly along each independent direction, its atoms are relaxed, and the elastic constants are read from the stresses, in the ground state's own method and magnetic order. The moduli are Hill's means for a dense polycrystal at 0 K. They say how a perfect crystal gives at first, and nothing of when it yields or breaks. Our DFT code, VASP or ABINIT gives the forces and stresses, and our own scripts fit the constants to them. Outside our DFT code they also relax the atoms, and they correct VASP's stress for its cutoff."}, "notes": ["Our DFT code strained the relaxed crystal, in PBE."], "structure": {"cell": {"a": 4.054}, "sites": [["K", "1a", 0, 0, 0], ["Mg", "1b", 0.5, 0.5, 0.5], ["F", "3c", 0, 0.5, 0.5]], "relaxed_in": "PBE", "starting_structure": "a measured one from the Crystallography Open Database"}, "values": {"bulk_modulus_in_GPa": 66, "shear_modulus_in_GPa": 43, "Young's_modulus_in_GPa": 105}, "notes_on_the_results": {"notes": ["Elastic constants in GPa (atoms relaxed under strains of about 1%): C₁₁ = 121, C₁₂ = 38.7, C₄₄ = 43.7.", "A polycrystal, by Hill's mean: bulk modulus 66.2 GPa, shear modulus 42.7 GPa, Young's modulus 105 GPa, Poisson's ratio 0.23."]}, "run_times": {"this_calculation": ["Our DFT code, PBE relaxation in a fixed cell for the elastic constants, 2 runs (5 atoms, 256 k-points, 1 step): 8 to 9 s each on 4 vCPUs (Intel Xeon)."]}}